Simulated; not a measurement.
{"formula": "Rb2YGaBr6", "space_group": "P2_1/c", "property": "spin–orbit splittings at the band edges", "method": {"name": "r²SCAN with spin–orbit coupling", "program": "dft", "known_error": "In our tests on 11 semiconductors with no atom heavier than tellurium, r²SCAN's split-off energies were typically 5% under the measured ones (in Carrier and Wei, arXiv:cond-mat/0403409), while its gaps are usually too narrow, and its spin splittings have had only one test against measurement (Sakano et al., arXiv:1205.3005)."}, "notes": ["The bands, and so the gap, were made self-consistent with spin–orbit coupling, with no atom moved.", "The crystal has an inversion, which with time reversal keeps every level twofold, so no band's spins are split.", "Coordinates of k are in the reciprocal axes of the conventional cell.", "The remaining notes are on the crystal's structure and ground state.", "The gap of a halide in r²SCAN+rVV10 is typically 25 to 35% too narrow, by our tests."], "values": {"r²SCAN_gap_without_the_coupling_eV": 3.44, "r²SCAN_gap_with_the_coupling_eV": 3.41, "valence_top_at": "zone-boundary point k = (0, 0.5, 0.5)", "conduction_bottom_at": "zone-boundary point k = (0.5, 0, 0)", "valence_spin_splitting_meV": 0, "valence_spin_splitting_coefficient_α_eV_Å": 0, "conduction_spin_splitting_meV": 0, "conduction_spin_splitting_coefficient_α_eV_Å": 0}, "structure": {"cell": {"a": 7.561, "b": 8.279, "c": 13.341, "beta": 123.08}, "sites": [["Rb", "4e", 0.2849, 0.0862, 0.7488], ["Y", "2a", 0, 0, 0], ["Ga", "2d", 0.5, 0, 0.5], ["Br", "4e", 0.1406, 0.0209, 0.2407], ["Br", "4e", 0.2183, 0.7081, 0.0468], ["Br", "4e", 0.3522, 0.1765, 0.0456]], "relaxed_in": "r²SCAN+rVV10", "starting_structure": "a calculated one from the Alexandria database"}, "ground_state": {"method": "r²SCAN+rVV10", "program": "dft", "energy_above_hull_meV_per_atom": 50, "magnetic_order": "none"}, "notes_on_the_results": {"notes": ["Without the coupling, neither edge is a threefold level that lies clear of the other bands, so no split-off energy is given."]}, "run_times": {"this_property": ["r²SCAN single point (20 atoms, 18 k-points): 20 s on 4 vCPUs (Intel Xeon).", "r²SCAN single point (20 atoms, 60 k-points): 24 s on 16 vCPUs (Intel Xeon).", "r²SCAN single point with band energies, 3 runs (20 atoms, 18 k-points): from 14 s (bands at 31 k-points) to 22 s (bands at 57 k-points) on 16 vCPUs (Intel Xeon), summing to 50 s.", "r²SCAN+SOC single point with band energies (20 atoms, 18 k-points, with a search for the band edges over many further k-points): 37 s on 16 vCPUs (Intel Xeon).", "Together these used 31 vCPU-minutes."]}}